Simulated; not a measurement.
{"formula": "YAg2SbSe4", "space_group": "P2/m", "property": "electronic permittivity and Born charges", "method": {"name": "HSE06 perturbation theory, with the ions held, on the structure from r²SCAN", "program": "dft", "known_error": "In our tests of HSE06 on 19 crystals without moments, the electronic permittivity was typically 2% from the measured one, and at worst 35% too low."}, "notes": ["The structure's stability wasn't tested in HSE06.", "The values leave out spin–orbit coupling.", "The remaining notes are on the crystal's structure and ground state.", "r²SCAN puts Cu's and Ag's filled d levels too high, so such a compound's gap is typically 0.6 to 1.1 eV too narrow, and can close."], "caution": "Some of these results are doubtful; see the notes after them.", "values": {"electronic_permittivity": null, "refractive_index": null, "principal_refractive_indices": null, "birefringence": null, "reflectance_below_the_gap": null, "electronic_polarisability_Å3_per_formula_unit": null, "electronic_permittivity_tensor": null, "born_charges_e": null}, "structure": {"cell": {"a": 6.921, "b": 4.123, "c": 7.187, "beta": 110.49}, "sites": [["Ag", "1a", 0, 0, 0], ["Ag", "1f", 0, 0.5, 0.5], ["Y", "1e", 0.5, 0.5, 0], ["Sb", "1g", 0.5, 0, 0.5], ["Se", "2m", 0.2535, 0, 0.7499], ["Se", "2n", 0.2481, 0.5, 0.2471]], "relaxed_in": "r²SCAN", "starting_structure": "a calculated one from the Alexandria database"}, "ground_state": {"method": "r²SCAN", "program": "dft", "energy_above_hull_meV_per_atom": 39, "magnetic_order": "none"}, "notes_on_the_results": {"notes": ["Those differ slightly, which adds to the error of any difference between the runs, and can by itself fail a check.", "The numbers that follow are only as calculated, and are too unsure to count as results. The response to a field didn't converge with the k-points of our usual mesh, and no finer one was run.", "Electronic permittivity ε∞, with the ions held: 13.08 along b, and from 10.27 to 12.55 in the plane of a and c, with a mean of 11.97. Well below the gap and above the vibrations, the mean gives a refractive index of 3.459, and the birefringence is 0.412.", "Born charges in e, as means over directions: Ag1 +2.36 (principal values +2.13, +2.29 and +2.67), Ag2 +1.69 (principal values +1.17, +1.71 and +2.18), Y +3.59 (principal values +1.68, +3.93 and +5.16), Sb +5.99 (principal values +3.53, +6.49 and +7.95), Se1 −3.16 (principal values −4.47, −2.87 and −2.15), Se2 −3.65 (principal values −4.99, −3.71 and −2.25).", "Where the gap without exact exchange is narrow or closed, as it is here, HSE06's electronic permittivity can be far off."]}, "run_times": {"this_property": ["HSE06 single point (8 atoms, 48 k-points): 14 s on 16 vCPUs (AMD EPYC).", "HSE06 DFPT permittivity and Born charges with their ground state (8 atoms, 48 k-points): 9.3 min on 16 vCPUs (AMD EPYC).", "r²SCAN DFPT permittivity and Born charges with their ground state (8 atoms, 48 k-points): 58 s on 16 vCPUs (AMD EPYC).", "r²SCAN DFPT permittivity and Born charges with their ground state (8 atoms, 120 k-points, 350-point k-mesh for the density and further k-points of its own for the field's response): 3.2 min on 16 vCPUs (Intel Xeon).", "Together these used 3.7 vCPU-hours."]}}